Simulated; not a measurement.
{"formula": "La3Pd3Pt", "space_group": "Imm2", "property": "plasma frequency and Fermi velocity", "method": {"name": "r²SCAN", "program": "The DFT code and BoltzTraP2 26.3.1", "known_error": "In our tests on 28 metals, its plasma frequencies missed the measured ones by 13% in the median and were mostly too high, most of all in the magnets Fe and FeSn, at 1.7 and 2.6 times the measured."}, "notes": ["BoltzTraP2 interpolated the bands from 534 irreducible k-points. The sums over the Fermi surface are at 300 K, without spin–orbit coupling. The plasma frequency is Drude's, unscreened. All electrons are taken to have one mean free path λ, which isn't calculated. Correlations that make electrons heavier are left out."], "structure": {"cell": {"a": 3.976, "b": 4.319, "c": 19.912}, "sites": [["La", "2a", 0, 0, 0], ["La", "2a", 0, 0, 0.3633], ["La", "2b", 0, 0.5, 0.1776], ["Pd", "2a", 0, 0, 0.524], ["Pd", "2a", 0, 0, 0.8387], ["Pd", "2b", 0, 0.5, 0.7499], ["Pt", "2b", 0, 0.5, 0.6159]], "relaxed_in": "r²SCAN", "starting_structure": "a calculated one from the Alexandria database"}, "values": {"plasma_frequency_eV": 3.07, "rms_fermi_velocity_1e5_m_per_s": 3.75, "resistivity_times_mean_free_path_1e-16_ohm_m2": 21.4, "lowest_plasma_frequency_eV": 3.03, "highest_plasma_frequency_eV": 3.11, "resistivity_times_mean_free_path_along_best_axis_1e-16_ohm_m2": 19.5, "resistivity_times_mean_free_path_along_worst_axis_1e-16_ohm_m2": 22.6}, "ground_state": {"method": "r²SCAN", "program": "dft", "energy_above_hull_meV_per_atom": 64, "magnetic_order": "none"}, "notes_on_the_results": {"notes": ["The plasma frequency is 3.11 eV along b, 3.06 along a and 3.03 along c, with a root mean square of 3.07. On their own k-mesh, these sums have 0.63 states per eV and atom at the Fermi level.", "The resistivity times λ is 19.5 × 10⁻¹⁶ Ω m² along c, 22.3 along b and 22.6 along a, with a harmonic mean of 21.4."]}, "run_times": {"this_property": ["r²SCAN single point with band energies (7 atoms, 240 k-points, bands at 82 k-points): 35 s on 4 vCPUs (AMD EPYC).", "r²SCAN single point with band energies, 4 runs (7 atoms, 240 k-points): from 19 s (bands at 229 k-points) to 32 s (bands at 534 k-points) on 16 vCPUs (AMD EPYC), summing to 1.7 min.", "BoltzTraP2, band interpolation and Boltzmann transport, 3 runs (7 atoms, 5 bands): from 3 s (82 irreducible k-points) to 4 s (534 irreducible k-points) on 4 vCPUs (AMD EPYC), summing to 10 s.", "Together these used 30 vCPU-minutes."]}}